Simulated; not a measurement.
{"formula": "Mg3InTe4", "space_group": "I-42m", "property": "Bader charges", "method": {"name": "r²SCAN+rVV10, with Bader's analysis of the density", "program": "our DFT code", "known_error": "In our tests on over 100 crystals, our DFT code's and VASP's mean charges of an element differed by 0.01 e in the median, and by about 0.3 e at most, in perchlorates, where our DFT code's match a calculation with all the electrons."}, "notes": ["A Bader charge is not an oxidation state: in a salt it's usually smaller, and in an alloy it also counts how the atoms share the space.", "Our own script averages the atoms' charges, and gives any maximum of the density on a bond between two like atoms of a non-metal or metalloid to those atoms.", "Electrons between the atoms, as in an electride, count as an atom's unless the density has a maximum there.", "The values leave out spin–orbit coupling."], "structure": {"cell": {"a": 6.556, "c": 13.102}, "sites": [["Mg", "2a", 0, 0, 0], ["Mg", "4d", 0, 0.5, 0.25], ["In", "2b", 0, 0, 0.5], ["Te", "8i", 0.2351, 0.2351, 0.1307]], "relaxed_in": "r²SCAN+rVV10", "starting_structure": "a calculated one from the Alexandria database"}, "values": {"mean_charges_e": {"Mg": 1.6, "In": 0.64, "Te": -1.36}, "mean_basin_volumes_Å3": {"Mg": 7.7, "In": 30.2, "Te": 57.1}}, "ground_state": {"method": "r²SCAN+rVV10", "program": "our DFT code", "energy_above_hull_meV_per_atom": 115, "magnetic_order": "none"}, "run_times": {"this_property": ["Our DFT code, r²SCAN+rVV10 single point with Bader charges (8 atoms, 392 k-points): 68 s on 4 vCPUs (Intel Xeon)."]}}